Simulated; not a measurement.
{"material": "amorphous Hf₇₃Si₂₇ oxynitride with 48% N", "nominal_atomic_percent": {"Hf": 27.94, "N": 29.63, "O": 32.1, "Si": 10.33}, "how_its_cells_were_made": "The learned potential PET-MAD-S 1.6 cooled 6 melts of about 102 atoms (starting temperature 4300 to 4500 K) at 95 to 99 K/ps, with its pressure corrected to DFT's, to 45% of their starting temperature, and then to 300 K in a few ps. VASP, in r²SCAN+rVV10 without spin, then relaxed each glass's atoms and volume at 0 K. Springs kept the hot anions from pairing. So fast a quench leaves more disorder than a real glass has, and the composition may really crystallise or unmix.", "cell": "Number 5 of 6. One cell's values scatter about the glass's.", "atoms_in_the_cell": {"Hf": 29, "N": 30, "O": 33, "Si": 10}, "structure": {"method": "A learned potential's quench, last relaxed in r²SCAN+rVV10 by our DFT code.", "cubic_cell_side_angstrom": 10.76, "positions_angstrom": {"Hf": [[0.38, 4.02, 6.08], [5.43, 0.65, 6.0], [9.52, 3.43, 9.7], [7.56, 0.69, 8.78], [5.11, 7.83, 4.98], [9.62, 1.06, 1.28], [10.74, 3.84, 2.64], [0.07, 10.51, 6.67], [6.75, 6.19, 7.9], [8.04, 6.04, 0.12], [3.65, 5.98, 7.17], [3.11, 2.63, 5.35], [6.21, 3.41, 10.68], [1.04, 6.38, 0.21], [4.2, 6.02, 10.46], [5.39, 8.94, 8.77], [3.83, 8.42, 1.76], [9.66, 7.05, 8.25], [2.14, 8.6, 8.84], [8.34, 1.94, 5.02], [6.71, 9.24, 0.9], [3.04, 5.78, 3.54], [0.69, 7.47, 5.58], [2.72, 9.94, 4.35], [4.71, 1.15, 2.36], [8.14, 9.22, 6.43], [6.27, 3.28, 7.59], [8.53, 5.78, 5.33], [1.91, 3.61, 8.74]], "N": [[7.84, 7.3, 9.33], [5.28, 7.31, 6.97], [0.2, 2.73, 0.74], [5.11, 10.06, 1.87], [3.78, 10.02, 9.01], [1.49, 10.4, 8.0], [3.23, 7.88, 3.88], [8.8, 10.64, 4.97], [2.15, 8.32, 0.31], [6.77, 10.02, 9.94], [8.93, 2.4, 2.83], [5.06, 2.98, 5.8], [2.88, 1.85, 1.49], [7.28, 1.76, 6.76], [4.55, 5.61, 4.99], [0.0, 3.43, 8.1], [2.21, 5.37, 9.74], [2.33, 1.78, 9.55], [7.08, 8.7, 4.28], [6.41, 10.03, 7.24], [2.4, 4.04, 6.78], [6.98, 4.77, 6.26], [8.61, 1.67, 10.3], [6.23, 2.3, 1.63], [8.2, 7.5, 1.8], [10.25, 8.54, 6.95], [1.25, 3.1, 4.17], [8.09, 7.17, 6.72], [0.64, 0.11, 0.51], [7.65, 4.29, 9.08]], "O": [[1.4, 5.73, 4.67], [1.71, 0.86, 5.39], [10.29, 1.89, 5.7], [10.36, 5.85, 6.63], [3.38, 6.37, 1.52], [5.88, 2.09, 9.2], [9.79, 7.28, 4.13], [3.86, 3.74, 3.18], [0.97, 9.34, 5.04], [6.1, 5.52, 0.04], [4.17, 3.98, 0.45], [9.62, 4.2, 4.62], [3.67, 1.26, 7.11], [5.2, 7.97, 0.13], [0.37, 7.66, 9.48], [2.13, 7.35, 7.03], [7.89, 4.26, 1.29], [0.17, 0.74, 3.13], [2.34, 9.85, 2.36], [4.89, 4.91, 8.43], [3.82, 7.32, 8.92], [8.1, 10.35, 2.18], [4.36, 9.63, 5.5], [6.83, 3.56, 3.93], [10.45, 5.92, 2.0], [9.93, 5.52, 10.18], [6.56, 0.73, 4.12], [9.1, 10.63, 7.76], [3.92, 0.98, 4.24], [1.85, 4.53, 1.89], [7.25, 6.03, 3.87], [5.54, 7.43, 2.69], [0.01, 8.52, 1.89]], "Si": [[5.78, 4.34, 5.04], [0.59, 1.56, 4.39], [7.67, 10.25, 3.78], [2.87, 0.56, 8.44], [9.81, 7.36, 2.5], [3.16, 3.5, 1.69], [1.21, 9.46, 1.19], [1.57, 1.56, 0.36], [7.09, 7.42, 3.1], [7.45, 3.13, 2.43]]}}, "density": {"method": "The volume that VASP's r²SCAN+rVV10 gave after the learned potential's quench.", "known_error": "It was 4% from the measured density (root mean square) in 45 oxide glasses and dense films.", "g_per_cm3": 8.54}, "thermal_conductivity": {"method": "Calculated by the harmonic theory of Allen and Feldman, in r²SCAN+rVV10 without spin, by our plane-wave PAW DFT code. That relaxed the cell's atoms again at its volume, to 0.003 eV/Å, and found its force constants by perturbation theory, at 500 eV and Γ. They were interpolated to 4×4×4 wavevectors, with the long-ranged forces of the Born charges. A mode's diffusivity sums its couplings to the others by the heat flux, and we gave that sum's delta function a Gaussian's standard deviation of 1.2 meV, which is four spacings of the lower half of the modes. The modes have Bose–Einstein statistics, and the structure is frozen at every temperature. Anharmonicity, the long free paths of sound waves, any electrons' heat and a film's interfaces are left out.", "known_error": "It usually reads low, and it failed its check on films. For about 55 bulk oxide glasses at room temperature, it gave a median 0.8 of the measured value, and 0.65 to 1.1 for eight in ten. About a quarter of those were measured as diffusivities, which we multiplied by our own heat capacities. For 19 oxide and nitride films the median was 0.8 too, but that range was 0.5 to 1.6, and it predicted the changes between one laboratory's films no better than assuming none. In–Zn and In–Ga–Zn oxides read 0.45 to 0.75, and no oxide of Hf or Zr could be checked. Other temperatures are nearly unchecked, and the cold values can be much lower still, as Si₃N₄'s was at 100 K.", "at_300_k_w_per_m_k": 0.746, "along_x_y_and_z_at_300_k_w_per_m_k": [0.789, 0.792, 0.658], "by_temperature_w_per_m_k": {"100 K": 0.362, "150 K": 0.495, "200 K": 0.603, "250 K": 0.685, "300 K": 0.746, "400 K": 0.827, "500 K": 0.874, "600 K": 0.903}}, "dielectric_response": {"method": "Perturbation theory in r²SCAN+rVV10 by our DFT code, on a shifted 2×2×2 mesh, with the ions' part from the harmonic modes at Γ. One soft mode can dominate that part in a cell.", "known_error": "These weren't themselves checked against measurements. In 356 oxide cells both constants were a median 2% above those of a method in VASP, whose static constant erred by about 25% against measured oxides. That one was 1.6 to 1.8 times too high for five of nine films with much La or Zr, and only 0.4 to 0.6 of the four highest measured constants, those of Nb₂O₅, SrTa₂O₆, LaLuO₃ and a bismuth borate.", "electronic_dielectric_constant": 5.34, "static_dielectric_constant": 21.0, "mean_born_charges_e": {"Hf": 4.8, "N": -3.06, "O": -2.51, "Si": 3.54}}, "run_times": ["r²SCAN+rVV10 relaxation, perturbation theory with a field and Allen–Feldman sums in our DFT code (102 atoms): 908 s on 16 vCPUs (AMD EPYC)."]}